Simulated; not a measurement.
{"formula": "CdSe", "space_group": "P6_3mc", "property": "a dopant's or impurity's charge states, levels and formation energy", "of": {"defect": "interstitial Li"}, "series": ["Guests between the atoms in CdSe (P6_3mc)", "Li between the atoms in different crystals"], "results": {"r²SCAN+rVV10": {"method": {"name": "r²SCAN+rVV10 supercell at one k-point, searched from several starting structures in PBEsol, corrected for its size, and set against HSE06's band edges, with the energies of the states that are stable or nearly so from a larger supercell of 96 atoms at four k-points", "program": "VASP 6.6.1 for the supercells and the alignment of the band edges, and our DFT code for the host's permittivities, gap in HSE06 and competing phases, with our own scripts for the search, the relaxations and the size correction", "known_error": "As it's run here, against 10 measured levels of interstitials (all in Si or Ge), this method was 0.08 eV off on average, or 7% of the gap (18% at worst), where guessing mid-gap is 27% off. Any that it didn't find in the gap (2) count as at its edge. That passed our mark. The tests of the method as it's run here weren't blind: the calculation, and our rules for which values count, were refined after results on those cases had been seen, though nothing was fitted to them. Formation energies were checked only for 8 interstitial 3d metals in Si, and were 0.43 eV (16%) from measured ones on average, and mostly too low.", "formation_energies": "They are VASP's, all lowered by 0.01 eV, which is our DFT code's difference from it on single points at a charge of +1, each with its own elements. That is because VASP's PAW files here are lighter."}, "values": {"host_band_gap_in_HSE06_eV": 1.58, "stable_charges": [1, 0], "transition_levels": [{"charges": "+1/0", "rests_on": "a hydrogen-like model with r²SCAN's band mass", "above_valence_band_eV": 1.57, "below_conduction_band_eV": 0.02, "kind": "shallow donor"}], "formation_energy_with_fermi_level_at_valence_band_top_eV": {"+1": -0.93, "0": 0.64}, "formation_energy_with_fermi_level_in_mid_gap_eV": -0.14, "growth_for_these_energies": {"favours_the_defect": "most", "chemical_potentials_from_elements_at_0_K_eV": {"Li": -1.41}, "in_equilibrium_with": ["elemental Cd", "solid Li₂Se from the Materials Project"]}}, "bader_charges": {"method": "Bader's partition of r²SCAN+rVV10's density in our DFT code, on VASP's structures and spins, in units of e. They are usually much smaller than formal charges.", "by_the_cell's_charge": {"+1": {"guest": 0.9, "nearest_neighbours": [{"element": "Cd", "count": 3, "mean_charge": 0.79, "in_the_perfect_crystal": 0.82}, {"element": "Se", "count": 3, "mean_charge": -0.92, "in_the_perfect_crystal": -0.82}]}}}, "second_code": {"method": "Our DFT code repeated the stable states in r²SCAN+rVV10 as single points on VASP's structures and spins, with its own PAW files and its own energies of the elements. It then searched each for a lower electronic state, with the spin free and the atoms held. The structures, the band edges, any change in a larger supercell and any hydrogen-like estimate are taken from the first calculation, so those aren't checked.", "formation_energy_from_the_elements_in_mid_gap": {"VASP_eV": -1.53, "dft_eV": -1.54, "difference_as_percent": -1.0}, "search_by_charge": {"+1": "It found no state more than 0.05 eV lower."}}}, "HSE06": {"method": {"name": "HSE06 supercell at one k-point, with the atoms relaxed from where r²SCAN+rVV10 left them after a search in PBEsol, and corrected for its size, with r²SCAN+rVV10's changes of energy in a larger supercell of 96 atoms at four k-points", "program": "Our DFT code, after the semilocal runs in VASP 6.6.1, with our own scripts for the search, the relaxations and the size correction", "known_error": "As it's run here, against 9 measured levels of interstitials (all in Si or Ge), this method was 0.13 eV off on average, or 12% of the gap (28% at worst), where guessing mid-gap is 26% off. Any that it didn't find in the gap (2) count as at its edge. That missed our pass mark, since it lacked over a fifth of the levels. It gave no value for 1 more. The tests of the method as it's run here weren't blind: the calculation, and our rules for which values count, were refined after results on those cases had been seen, though nothing was fitted to them."}, "values": {"host_band_gap_eV": 1.58, "stable_charges": [1, 0], "transition_levels": [{"charges": "+1/0", "rests_on": "a hydrogen-like model with r²SCAN's band mass", "above_valence_band_eV": 1.57, "below_conduction_band_eV": 0.02, "kind": "shallow donor"}]}}, "DD-RSH-CAM": {"method": {"name": "DD-RSH-CAM supercell at one k-point, with the atoms relaxed from where r²SCAN+rVV10 left them after a search in PBEsol, and corrected for its size, with r²SCAN+rVV10's changes of energy in a larger supercell of 96 atoms at four k-points", "program": "Our DFT code, after the semilocal runs in VASP 6.6.1, with our own scripts for the search, the relaxations and the size correction", "known_error": "As it's run here, against 9 measured levels of interstitials (all in Si or Ge), this method was 0.23 eV off on average, or 20% of the gap (54% at worst), and mostly too high, where guessing mid-gap is 26% off. Any that it didn't find in the gap (2) count as at its edge. That missed our pass mark, since it lacked over a fifth of the levels. It gave no value for 1 more. The tests of the method as it's run here weren't blind: the calculation, and our rules for which values count, were refined after results on those cases had been seen, though nothing was fitted to them."}, "values": {"host_band_gap_eV": 2.1, "stable_charges": [1, 0], "transition_levels": [{"charges": "+1/0", "rests_on": "a hydrogen-like model with r²SCAN's band mass", "above_valence_band_eV": 2.09, "below_conduction_band_eV": 0.02, "kind": "shallow donor"}]}}}, "agreement": "The functionals r²SCAN+rVV10, HSE06 and DD-RSH-CAM agree that this defect can turn positive (a donor level), and that it is stable at a charge of +1 and 0. A level counts here however deep it is, and needn't dope the crystal. The one level that can be compared is (+1/0): r²SCAN+rVV10, HSE06 and DD-RSH-CAM make it shallow by the same hydrogen-like model, and differ by 1% of the gap. These results aren't independent: the hybrids start from r²SCAN+rVV10's structures and spins, or from each other's, and try no other charge, and r²SCAN+rVV10 takes HSE06's band edges.", "formation_energy_from_the_elements_in_mid_gap": {"about": "The guest comes from its element at 0 K, and any atom that it replaces returns to its own, so no compound limits their chemical potentials. The Fermi level is in the middle of HSE06's gap, and each method has its own lowest charge there. The elements have r²SCAN's structures and magnetic orders in each method, but for weak moments and moves worth under 0.05 eV, and any change that r²SCAN found in a larger supercell is added in each. Unless it's noted otherwise, the r²SCAN and rev-vdW-DF2 values are VASP's, shifted by our DFT code's difference from it on single points in r²SCAN. The HSE06 value comes from the same code and supercells as its levels, with no dispersion forces. The rev-vdW-DF2 value comes from single points in VASP on r²SCAN's structures and spins, at each charge within 0.5 eV of the lowest in r²SCAN. HSE06's and rev-vdW-DF2's formation energies haven't been checked against measurements.", "r²SCAN+rVV10": {"program": "VASP, shifted towards our DFT code", "charge": 1, "energy_eV": -1.54}, "HSE06": {"program": "our DFT code", "charge": 1, "energy_eV": -1.45, "by_charge_with_fermi_level_at_valence_band_top_eV": {"+1": -2.24}}, "rev-vdW-DF2": {"program": "VASP, shifted towards our DFT code", "charge": 1, "energy_eV": -1.49}, "agreement": {"on_the_sign": "they agree", "spread_eV": 0.09, "spread_as_percent_of_the_mean_size": 6}}, "explaining_quantities": {"about": "These are for the first supercell, and the charges that came out stable, except those whose energy is only an estimate. Each functional relaxes from the last one's structure, and stops once it's predicted to gain under 8 meV more (16 in r²SCAN, after its first step), so distances may be a few hundredths of an Å off its own minimum, or still the last one's. One k-point can split bonds that should be equal, by as much as 6% for a soft centre in a narrow gap, and so a splitting of that size doesn't show a real distortion. A guest's move off its site may be false too. Orbitals are Kohn–Sham ones at the supercell's one k-point, which misses the band edges, and count from that functional's own valence-band top with no correction for the cell's charge, so they aren't transition levels. The nearest atoms needn't all be bonded.", "host_band_edges_on_r²SCAN+rVV10's_structure_with_the_mean_potentials_aligned": {"r²SCAN+rVV10": {"valence_band_top_eV": 0.0, "conduction_band_bottom_eV": 1.07}, "HSE06": {"valence_band_top_eV": -0.29, "conduction_band_bottom_eV": 1.3}}, "host_static_permittivity_in_r²SCAN_principal_values": [9.4, 9.4, 9.9], "r²SCAN+rVV10": {"moments_and_shares": "within VASP's atomic spheres", "by_charge": {"+1": {"no_atom_moved_in_this_functional": true, "nearest_atoms_Å": {"Se": [2.67, 2.7, 2.72, 3.31, 3.31], "Cd": [3.03, 3.07, 3.07, 3.31, 3.32]}, "largest_move_of_a_host_atom_Å": 0.2, "the_cell's_moment_μB": 0, "highest_filled_orbital": {"eV": -0.22, "percent_on_the_guest": 0}, "lowest_empty_orbital": {"eV": 2.08, "percent_on_the_guest": 1}}}}, "HSE06": {"moments_and_shares": "Hirshfeld's and Voronoi's, in our DFT code", "by_charge": {"+1": {"nearest_atoms_Å": {"Se": [2.66, 2.68, 2.7, 3.3, 3.31], "Cd": [3.04, 3.08, 3.08, 3.31]}, "largest_move_of_a_host_atom_Å": 0.2, "the_cell's_moment_μB": 0, "highest_filled_orbital": {"eV": -0.24, "percent_on_the_guest": 0}, "lowest_empty_orbital": {"eV": 2.61, "percent_on_the_guest": 1}}}}, "DD-RSH-CAM": {"moments_and_shares": "Hirshfeld's and Voronoi's, in our DFT code", "by_charge": {"+1": {"nearest_atoms_Å": {"Se": [2.65, 2.68, 2.69, 3.3, 3.3], "Cd": [3.04, 3.08, 3.09]}, "largest_move_of_a_host_atom_Å": 0.21, "the_cell's_moment_μB": 0, "highest_filled_orbital": {"eV": -0.25, "percent_on_the_guest": 0}, "lowest_empty_orbital": {"eV": 3.13, "percent_on_the_guest": 1}}}}}, "structure": {"host": {"relaxed_in": "r²SCAN+rVV10", "relaxed_by": "our DFT code", "cell": {"a": 4.316, "c": 7.043}, "sites": [["Cd", "2b", "1/3", "2/3", 0], ["Se", "2b", "1/3", "2/3", 0.3757]], "starting_structure": "a measured one from the Crystallography Open Database"}, "defect_in_r²SCAN+rVV10": {"supercell_vectors_Å": [[8.633, 0.0, -7.043], [-4.316, 7.476, -7.043], [4.316, 7.476, 7.043]], "the_16_nearest_atoms_from_the_guest_by_charge_Å": {"+1": [["Se", 0.01, 2.4, 1.16], ["Se", -2.09, -1.26, 1.16], ["Se", 2.12, -1.25, 1.16], ["Cd", -0.01, 2.61, -1.53], ["Cd", 2.29, -1.37, -1.52], ["Cd", -2.28, -1.39, -1.52], ["Cd", -2.21, 1.24, 2.13], ["Se", 2.11, 1.18, -2.26], ["Se", -2.12, 1.17, -2.26], ["Cd", 2.23, 1.25, 2.12], ["Cd", 0.02, -2.6, 2.12], ["Se", 0.01, -2.51, -2.27], ["Cd", 4.29, 2.44, -1.42], ["Cd", -4.31, 2.41, -1.42], ["Se", -4.34, 2.46, 1.23], ["Se", 4.36, 2.47, 1.22]]}}}, "notes": {"on all the methods": ["Charges from +1 to −1 were calculated, in a supercell of 48 atoms whose images lie 11.1 Å apart. There, at one mean-value k-point, away from Γ, VASP relaxed 33 defect structures with PBEsol, and then, with r²SCAN+rVV10, the best at each charge that the defect held. A relaxation stops, often at its first step in the second functional, once it is predicted to gain under 4 meV more in the first or 8 meV in the second (16 after its first step), and that gain is counted. One that runs out of steps may have up to 50 meV left. The size correction (after Kumagai and Oba) uses a static permittivity of 9.4 to 10.0 by axis. Of the structures in PBEsol, 24 began from random places, at a charge of +1. An earlier best structure at each such charge was also relaxed further in PBEsol, towards a tolerance of 0.2 meV. Where PBEsol left other forms near the best there, the lowest few were relaxed in r²SCAN+rVV10 too. That stage found no clearly lower state that is counted. Since the first supercell's size can decide between close structures, one more of them, at a charge of +1, was relaxed in r²SCAN+rVV10 in a larger one too. No clearly lower state came of that.", "Only its likeliest places and some random ones were calculated, so a lower one may have been missed.", "A guest that takes a host atom's site, and leaves that atom between the others, can count as this defect too, but the search often misses such forms. The values aren't compared with those of the two as separate defects, which may cost less.", "Only the nearest neighbours are listed, so longer bonds may be left out.", "Every value leaves out spin–orbit coupling, which in r²SCAN+rVV10 narrows the host's gap by 0.12 eV (11%).", "The host was relaxed with its symmetry kept. On a coarser k-mesh that both codes took, VASP's gap with the supercell's PAW files differs from our DFT code's in HSE06 by −0.005 eV (−0.3%), and in DD-RSH-CAM by +0.011 eV (+0.5%).", "DD-RSH-CAM's share of exact exchange comes from the electronic permittivity in r²SCAN, and wasn't made self-consistent. Fitted to the screening in the random-phase approximation on r²SCAN's bands, its inverse range is 1.19 Å⁻¹.", "The search can still miss a lower structure. In 91 settled defects of a random sample, twelve further random starting structures at each charge that they held lowered the least energy at some Fermi level by over 0.1 eV in 11, in r²SCAN's first supercell. The median of those falls was 0.4 eV (17% of the gap), and the largest 1.9 eV. Counting unstable charges too, 27 of 424 states fell by over 0.1 eV. This record's search had one more round than was tested there, and how often that still misses a structure wasn't measured.", "To scale any error here, 0.1 eV is 6.3% of this crystal's gap in HSE06. The tests and other runs of ours that the methods' notes cite mostly used earlier builds of the programs."], "on r²SCAN+rVV10": ["Aligned by the mean electrostatic potential, HSE06's valence-band top lies 0.29 eV below r²SCAN+rVV10's, and its conduction-band bottom 0.22 eV above r²SCAN+rVV10's, whose gap is 1.07 eV with the supercell's settings. Unless it is said below, a deep level stays put while those edges move, so its depth changes by that edge's shift.", "With r²SCAN+rVV10, VASP also relaxed the states that are stable or nearly so in a larger supercell, of 96 atoms whose images lie 14.1 Å apart, and corrected them likewise. That changed their energies by +0.02 eV at +1. In that cell they and the perfect crystal were last relaxed with four k-points in place of one, which by itself changed their energies by up to 0.01 eV. The results include those changes, while the structures are the first cell's. Any other charge takes the change of the nearest one that was repeated. Counting from the valence-band top, the first cell alone gave (+1/0) shallow, about 0.017 eV from the conduction-band bottom by a hydrogen-like model.", "The level (+1/0) is shallow: no deeper state of its electron was found by a search that began in PBEsol, and a hydrogen-like model with a calculated band mass of 0.11 free-electron masses binds it by roughly 0.017 eV.", "At a charge of +1, it has 3 Se at 2.67 to 2.72 Å and 3 Cd at 3.03 to 3.07 Å.", "From its element at 0 K, whatever else that would form, it costs 1.41 eV less.", "With the Fermi level less than 0.93 eV above the valence-band top its energy is below zero, so it would form until it had pushed the Fermi level back.", "The chemical potentials rest on energies at 0 K in r²SCAN+rVV10, by our DFT code, of the elements, the host and any competing phases, each relaxed within its symmetry and searched for lower magnetic states in small cells. Those phases were picked from lists of known and predicted crystals by earlier calculations and learned potentials' estimates, so one may have been missed. Unmeasured cells that seem to be only the host with a little of the guest weren't counted."], "on HSE06": ["Our DFT code then relaxed the perfect cell and two of the defect's structures in HSE06, on the same lattice but without dispersion forces. The perfect cell's atoms hardly moved. The valence-band top and the gap of 1.58 eV are HSE06's by our DFT code for the crystal's own cell, whose atoms were relaxed likewise, but on a k-mesh and with its symmetry kept. That hardly changed the gap.", "At each structure's end our DFT code searched for a lower electronic state, with the net spin free. The atoms were held in that search, so it can miss a state that is lower only once they have moved. For the states that count it found none more than 0.03 eV lower.", "With r²SCAN+rVV10, VASP also relaxed the states that are stable or nearly so in a larger supercell, of 96 atoms whose images lie 14.1 Å apart, and corrected them likewise. That changed their energies by +0.02 eV at +1. In that cell they and the perfect crystal were last relaxed with four k-points in place of one, which by itself changed their energies by up to 0.01 eV. HSE06 wasn't run in that cell, and its energies at those charges are given the same changes. Any other charge takes the change of the nearest one that was repeated.", "As the Fermi level rises through the gap, the defect's charge goes from +1 to 0. (+1/0) is shallow: no deeper state of its electron was found, and a hydrogen-like model with a calculated band mass of 0.11 free-electron masses binds it by roughly 0.017 eV. No negative state was found to be stable in the gap.", "Counting from the valence-band top, the study from r²SCAN+rVV10's energies, in the same gap, has (+1/0) shallow, about 0.017 eV from the conduction-band bottom by a hydrogen-like model.", "At a charge of +1, it has 3 Se at 2.66 to 2.70 Å and 3 Cd at 3.04 to 3.08 Å.", "In HSE06 some of the charge is in a band at a charge of 0, so that state is left out.", "The defect's own relaxation in HSE06 gained 0.01 eV at +1.", "These further numbers aren't settled. A state at a charge of 0 isn't counted, since some of the charge is in a band. If it is counted, then by HSE06's own states, at +1 and 0, (+1/0) lies 0.80 eV inside the conduction band. The energy of so spread an electron depends on the cell. At its one k-point, the perfect crystal's lowest empty level lies 1.09 eV above the conduction-band bottom, and the electron gains up to 0.10 eV by exchange with itself.", "A shallow level's depth isn't the hybrid's own, since the model takes the mass and permittivity that the study in r²SCAN used."], "on DD-RSH-CAM": ["Our DFT code then relaxed the perfect cell and two of the defect's structures in DD-RSH-CAM, on the same lattice but without dispersion forces. The perfect cell's atoms hardly moved. The valence-band top and the gap of 2.10 eV are DD-RSH-CAM's by our DFT code for the crystal's own cell, whose atoms were relaxed likewise, but on a k-mesh and with its symmetry kept. That hardly changed the gap. DD-RSH-CAM's share of exact exchange falls from 100% at short range to 16% at long range, which is the inverse of the crystal's electronic permittivity, and is half way between at 0.4 Å.", "At each structure's end our DFT code searched for a lower electronic state, with the net spin free. The atoms were held in that search, so it can miss a state that is lower only once they have moved. For the states that count it found none more than 0.03 eV lower.", "With r²SCAN+rVV10, VASP also relaxed the states that are stable or nearly so in a larger supercell, of 96 atoms whose images lie 14.1 Å apart, and corrected them likewise. That changed their energies by +0.02 eV at +1. In that cell they and the perfect crystal were last relaxed with four k-points in place of one, which by itself changed their energies by up to 0.01 eV. DD-RSH-CAM wasn't run in that cell, and its energies at those charges are given the same changes. Any other charge takes the change of the nearest one that was repeated.", "As the Fermi level rises through the gap, the defect's charge goes from +1 to 0. (+1/0) is shallow: no deeper state of its electron was found, and a hydrogen-like model with a calculated band mass of 0.11 free-electron masses binds it by roughly 0.017 eV. No negative state was found to be stable in the gap.", "Counting from the valence-band top, the study from r²SCAN+rVV10's energies, in HSE06's gap of 1.6 eV, has (+1/0) shallow, about 0.017 eV from the conduction-band bottom by a hydrogen-like model.", "At a charge of +1, it has 3 Se at 2.65 to 2.69 Å and 3 Cd at 3.04 to 3.09 Å.", "In DD-RSH-CAM some of the charge is in a band at a charge of 0, so that state is left out.", "The defect's own relaxation in DD-RSH-CAM gained 0.01 eV at +1.", "These further numbers aren't settled. A state at a charge of 0 isn't counted, since some of the charge is in a band. If it is counted, then by DD-RSH-CAM's own states, at +1 and 0, (+1/0) lies 0.64 eV inside the conduction band. The energy of so spread an electron depends on the cell. At its one k-point, the perfect crystal's lowest empty level lies 1.10 eV above the conduction-band bottom, and the electron gains up to 0.26 eV by exchange with itself.", "A shallow level's depth isn't the hybrid's own, since the model takes the mass and permittivity that the study in r²SCAN used."]}, "run_times": ["HSE06 single point, with a search for lower states, in our DFT code (48 atoms): 189 s on 8 vCPUs (AMD EPYC).", "HSE06 relaxation, with a search for lower states, in our DFT code, 3 runs (48 to 49 atoms): 92 to 421 s each on 8 vCPUs (AMD EPYC, Intel Xeon).", "HSE06 band edges of the host in our DFT code (4 atoms): 6 s on 16 vCPUs (AMD EPYC).", "HSE06 relaxation of the host's own cell in our DFT code (4 atoms): 55 s on 8 vCPUs (Intel Xeon).", "DD-RSH-CAM single point, with a search for lower states, in our DFT code (48 atoms): 236 s on 8 vCPUs (AMD EPYC).", "DD-RSH-CAM relaxation, with a search for lower states, in our DFT code, 3 runs (48 to 49 atoms): 107 to 531 s each on 8 vCPUs (AMD EPYC, Intel Xeon).", "DD-RSH-CAM band edges of the host in our DFT code (4 atoms): 9 s on 16 vCPUs (AMD EPYC).", "DD-RSH-CAM relaxation of the host's own cell in our DFT code (4 atoms): 51 s on 8 vCPUs (Intel Xeon).", "HSE06 single point of a reference in our DFT code (1 atoms): 7 s on 8 vCPUs (AMD EPYC).", "r²SCAN+rVV10 single point, with a search for lower states, in our DFT code, 2 runs (48 to 49 atoms): 43 to 73 s each on 8 vCPUs (AMD EPYC, Intel Xeon).", "r²SCAN+rVV10 single point of a reference in our DFT code (1 atoms): 7 s on 8 vCPUs (Intel Xeon)."]}